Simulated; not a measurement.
{"formula": "BiAlS3", "space_group": "Ama2", "property": "Bader charges", "method": {"name": "r²SCAN+rVV10, with Bader's analysis of the density", "program": "our DFT code", "known_error": "In our tests on over 100 crystals, our DFT code's and VASP's mean charges of an element differed by 0.01 e in the median, and by about 0.3 e at most, in perchlorates, where our DFT code's match a calculation with all the electrons."}, "notes": ["Sites are numbered by element in the order of the structure's list, and are given only where an element's atoms differ by 0.05 e or more.", "A Bader charge is not an oxidation state: in a salt it's usually smaller, and in an alloy it also counts how the atoms share the space.", "Our own script averages the atoms' charges, and gives any maximum of the density on a bond between two like atoms of a non-metal or metalloid to those atoms.", "The values leave out spin–orbit coupling.", "The remaining notes are on the crystal's structure and ground state.", "Without spin–orbit coupling, the gap in r²SCAN+rVV10 of a compound of Pb, Bi or Po can be far wider than the real one, as it is in PbTe and Bi₂Te₃.", "With spin–orbit coupling a gap in r²SCAN+rVV10 is usually too narrow, so it needn't be nearer the real one than the gap without."], "caution": "The crystal's structure or ground state is in some doubt; see the notes after the results.", "structure": {"cell": {"a": 3.872, "b": 21.323, "c": 6.219}, "sites": [["Bi", "4b", 0.25, 0.1634, 0], ["Al", "4b", 0.25, 0.3862, 0.0546], ["S", "4b", 0.25, 0.0711, 0.7024], ["S", "4b", 0.25, 0.29, 0.2064], ["S", "4b", 0.25, 0.4066, 0.7055]], "relaxed_in": "r²SCAN+rVV10", "starting_structure": "a calculated one from the Alexandria database"}, "values": {"mean_charges_e": {"Bi": 1.39, "Al": 2.33, "S": -1.24}, "charges_of_unlike_sites_e": {"S1": -1.31, "S2": -1.24, "S3": -1.17}, "mean_basin_volumes_Å3": {"Bi": 22.4, "Al": 5.5, "S": 33.5}}, "ground_state": {"method": "r²SCAN+rVV10", "program": "our DFT code", "energy_above_hull_meV_per_atom": 50, "magnetic_order": "none"}, "notes_on_the_results": {"notes": ["The remaining notes are on the crystal's structure and ground state.", "Learned potentials relaxed some other structures of this formula and put them higher, and DFT didn't calculate them, so one may still be lower."]}, "run_times": {"this_property": ["Our DFT code, r²SCAN+rVV10 single point with Bader charges (10 atoms, 144 k-points): 37 s on 4 vCPUs (AMD EPYC)."]}}